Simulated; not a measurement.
{"formula": "Mn2FeSnO6", "space_group": "P1", "property": "Mössbauer parameters", "of": {"nucleus": "119Sn"}, "method": {"name": "r²SCAN", "program": "dft", "known_error": "In our tests its isomer shifts missed 27 measured ones by 0.12 mm/s on average, and its splittings were typically a quarter off, and too large for tin(II)."}, "notes": ["The parameters are for atoms at rest. Velocities are for the γ ray of 23.87 keV. They are calculated without the U, on the structure and in the magnetic order that r²SCAN+U gave. The splitting has the sign of eQVzz, for the excited level's tabulated quadrupole moment Q of −132 mb (Stone, IAEA, INDC(NDS)-0833, 2021).", "The hyperfine field rests on the calculated magnetic order, leaves out its orbital and dipolar parts, and isn't given as a value. At Sb in Pd₂MnSb it was 15% too large (Phys. Rev. C 13, OSTI 7362589).", "The isomer shift is against CaSnO₃ or SnO₂, from the density at the nucleus by a straight line that is fitted to the measured shifts of 27 sites. How well it ranks similar crystals hasn't been tested.", "Spin–orbit coupling is left out, which can move the gradients at and beside Sn. In our tests it moved some heavy elements' by next to nothing, and Bi's in Bi₂Se₃ by over half.", "The gradients are those of the magnetic state, whose order, uneven filling of the orbitals or slight distortion can give a site a gradient or an asymmetry that the structure's symmetry forbids.", "The remaining notes are on the crystal's structure and ground state.", "In our tests on oxides, the gap in r²SCAN with a U missed measured ones by 0.5 eV on average, and was about as often too wide as too narrow.", "r²SCAN+U can choose the wrong magnetic order, or give one to a crystal that really has none."], "caution": "The crystal's structure or ground state is in some doubt; see the notes after the results.", "structure": {"cell": {"a": 5.2, "b": 5.17, "c": 5.504, "alpha": 89.78, "beta": 117.76, "gamma": 118.32}, "sites": [["Mn", "1a", 0, 0, 0], ["Mn", "1a", -0.017, 0.4958, 0.4709], ["Fe", "1a", 0.5619, 0.7878, 0.3562], ["Sn", "1a", 0.569, 0.2875, 0.8526], ["O", "1a", 0.0875, 0.41, 0.1849], ["O", "1a", 0.0888, 0.2127, 0.6635], ["O", "1a", 0.4743, 0.0664, 0.1502], ["O", "1a", 0.4886, 0.9038, 0.6608], ["O", "1a", 0.7816, 0.5822, 0.6595], ["O", "1a", 0.7654, 0.6746, 0.1784]], "relaxed_in": "r²SCAN+U (U = 1.7 eV on Mn and 2.5 eV on Fe)", "starting_structure": "a calculated one from the Alexandria database"}, "values": {"sites": {"Sn": {"isomer_shift_mm_per_s": 0.28, "quadrupole_splitting_mm_per_s": -0.36, "Vzz_1e21_V_per_m2": 4.3, "asymmetry": 0.14, "Vzz_axis": "at 73° to its shortest bond (to O)", "contact_hyperfine_field_T": null}}}, "ground_state": {"method": "r²SCAN+U", "program": "dft", "energy_above_hull_meV_per_atom": 73, "magnetic_order": "ferrimagnetic"}, "notes_on_the_results": {"notes": ["At Sn the calculation gives a contact hyperfine field of +12.4 T, counted as positive along the crystal's net spin moment.", "By Löwdin's projections, Sn's valence shell holds 0.87 s and 1.53 p electrons, of which the p orbital along the axis of Vzz holds 0.51 electrons, and the two across it 0.51 each on average. These counts move charge from anions to cations, so they compare only between sites with like neighbours, and to about 0.03 electron. In our tests an imbalance of under 0.2 electron followed the gradient poorly. In a few test crystals an s electron was worth about +3.6 mm/s of shift, and a p electron −0.4.", "The remaining notes are on the crystal's structure and ground state.", "The electrons with a U may settle in several states, and this is the lowest that a search found in this cell."]}, "run_times": {"this_property": ["r²SCAN single point (10 atoms, 100 k-points, spin-polarised): 53 s on 4 vCPUs (AMD EPYC).", "r²SCAN single point, 2 runs (10 atoms, 7×7×7 k-mesh, spin-polarised): 46 to 47 s each on 16 vCPUs (AMD EPYC).", "r²SCAN single point with electric field gradients (10 atoms, 7×7×7 k-mesh, spin-polarised): 36 s on 16 vCPUs (AMD EPYC).", "Together these used 38 vCPU-minutes."]}}